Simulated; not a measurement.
{"formula": "BaCoO2", "space_group": "P3_121", "property": "relaxed structure and formation energy", "method": {"name": "r²SCAN+U (U = 2.3 eV on Co)", "program": "dft", "known_error": "On oxides and halides with a U in our tests, it missed measured formation enthalpies by 0.03 eV per atom and volumes by 1% on average. Its competing phases and elements may have used any of our builds. Put on one zero, their energies agreed within 0.13 meV per atom in nine of ten, but about one magnetic run in fifty ended in another state."}, "notes": ["A learned potential took the relaxation's first steps, and DFT finished it. No distortion of lower symmetry was looked for, except any that an order of spins or orbitals brings, so the crystal may be unstable against one.", "The hull is built from a list of measured and predicted phases of these elements, in the same method. Most of those were relaxed by a learned potential and then loosely by DFT, which in a few left the potential's cell as it was.", "The energies of the metals with a U, and of O₂, F₂ and Cl₂, each have a shift that is fitted to measured formation enthalpies.", "The formation energy is relative to bcc Ba, Co's fitted energy and O₂'s fitted energy.", "Its gap is called direct or indirect in the zone of the magnetic cell, which is twice as large as the crystal's primitive cell and folds its bands.", "In our tests on oxides, the gap in r²SCAN with a U missed measured ones by 0.5 eV on average, and was about as often too wide as too narrow.", "r²SCAN+U can choose the wrong magnetic order, or give one to a crystal that really has none."], "caution": "Some of these results are doubtful; see the notes after them.", "values": {"formation_energy_eV_per_atom": -2.09, "energy_above_hull_meV_per_atom": 0, "band_gap_eV": 1.91, "gap_is_direct": true, "least_direct_gap_eV": 1.91, "density_g_per_cm3": 5.63, "volume_Å3_per_atom": 16.83, "magnetic_order": "antiferromagnetic", "kind_of_order_is_decided_in_this_method": true, "net_moment_μB_per_formula_unit": 0.0, "dimensions_of_bonding": 3, "is_polar": false, "nearest_neighbours_Å": {"Co–O": 1.93, "Ba–O": 2.67}, "neighbours": {"Ba": "8 O at 2.67 to 3.26 Å and 2 Co at 3.20 Å", "Co": "4 O (2 at 1.93 and 2 at 2.02 Å) [CoO₄ tetrahedron, angles 99 to 130°]", "O": "2 Co at 1.93 and 2.02 Å (149° apart) and 4 Ba at 2.67 to 3.26 Å"}, "shortest_distances_of_other_pairs_Å": {"Co–Co": 3.8}, "lowest_mixture_of_other_formulas": [{"formula": "Ba2CoO3", "space_group": "C2/c", "share_of_atoms": 0.5, "formation_energy_eV_per_atom": -2.372, "structure_is_by_analogy": true}, {"formula": "BaCo2O3", "space_group": "Imm2", "share_of_atoms": 0.5, "formation_energy_eV_per_atom": -1.803, "structure_is_by_analogy": true}], "energy_above_that_mixture_meV_per_atom": -2}, "measured": ["The measured magnetic order is antiferromagnetic, by magnetic susceptibility, on a powder (Diatta et al., Journal of the American Chemical Society, 2024).", "The measured Néel temperature is 335 K, by magnetic susceptibility, on a powder (Diatta et al., Journal of the American Chemical Society, 2024).", "A real order can be non-collinear, or repeat over a longer distance than any of the few arrangements that are calculated.", "Measured: volume 16.62 Å³/atom (diffraction)."], "structure": {"cell": {"a": 5.886, "c": 6.731}, "sites": [["Ba", "3a", 0.346, 0, "1/3"], ["Co", "3b", 0.4152, 0, "5/6"], ["O", "6c", 0.1258, 0.7001, 0.959]], "relaxed_in": "r²SCAN+U (U = 2.3 eV on Co)", "before_relaxation": {"source": "a calculated one from the Materials Project", "space_group": "P3_121", "cell": {"a": 5.875, "c": 6.775}, "sites": [["Ba", "3a", 0.3463, 0, "1/3"], ["Co", "3b", 0.4122, 0, "5/6"], ["O", "6c", 0.1321, 0.6998, 0.9633]]}}, "notes_on_the_results": {"notes": ["Through its 8 O, Ba shares faces with 4 Ba and 2 Co, edges with 2 Ba and 4 Co, and corners with 8 Ba and 2 Co. Through its 4 O, Co shares faces with 2 Ba, edges with 4 Ba, and corners with 2 Ba and 4 Co (Co–O–Co 149°).", "Estimates put some other structures of this formula higher. They rest partly on a stored DFT result in the DFT code's r²SCAN+U+rVV10, shifted by a fit to the scale of the DFT code's r²SCAN+U, and partly on a structure that a learned potential relaxed, and DFT didn't. The nearest are in space groups P4/mmm and P-1, and are estimated to lie about 95 and 175 meV per atom higher.", "The relaxed crystal is itself among the listed phases, one from the Materials Project, and the Materials Project or the COD lists a sample in its space group.", "Occupations of the d shells' natural orbitals, out of 1 for each spin, with U = 2.3 eV on Co: Co, majority 1.00 × 2, 0.99 × 2, 0.98 and minority 0.99 × 2, 0.14, 0.13, 0.10.", "The electrons with a U may settle in several states, and this is the lowest that a search found in this cell."]}, "run_times": {"relaxation_and_ground_state": ["r²SCAN+U single point, 10 runs: from 6 s (12 atoms, 4×4×4 k-mesh, light settings) to 29 s (12 atoms, 243 k-points, spin-polarised) on 4 vCPUs (AMD EPYC), summing to 2.6 min.", "r²SCAN+U single point, 7 runs (24 atoms, spin-polarised): from 8 s (32 k-points, light settings) to 23 s (144 k-points) on 16 vCPUs (AMD EPYC), summing to 94 s.", "r²SCAN+U search for the lowest filling of the orbitals, 2 runs (spin-polarised, light settings): 13 s (24 atoms, 9 k-points) and 49 s (12 atoms, 18 k-points) on 4 vCPUs (AMD EPYC).", "r²SCAN+U relaxation, 2 runs (spin-polarised): 13 s (12 atoms, 4×4×4 k-mesh, 5 steps) and 17 s (24 atoms, 36 k-points, 4 steps) on 16 vCPUs (AMD EPYC).", "r²SCAN+U single point with band energies, 2 runs (24 atoms, 144 k-points, spin-polarised): 11 s (bands at 3 k-points) and 31 s (bands at 33 k-points) on 16 vCPUs (AMD EPYC).", "Together these used 59 vCPU-minutes."]}}